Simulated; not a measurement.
{"formula": "Ba3Pt2Au3", "space_group": "Cmcm", "property": "relaxed structure and formation energy", "method": {"name": "r²SCAN", "program": "our DFT code", "known_error": "On alloys and other crystals with few anions or none in our tests, it missed measured formation enthalpies by 0.05 eV per atom and volumes by 1.5% on average. Its competing phases and elements may have used any of our builds. Put on one zero, their energies agreed within 0.13 meV per atom in nine of ten, but about one magnetic run in fifty ended in another state."}, "notes": ["A learned potential took the relaxation's first steps, and DFT finished it. No distortion of lower symmetry was looked for, except any that an order of spins or orbitals brings, so the crystal may be unstable against one.", "The values with spin–orbit coupling rest on a further run, with no atom moved. All the others leave it out. In our tests on six compounds, our DFT code and VASP differed by 0.01 eV per atom on average in the coupling's effect on the formation energy.", "The hull is built from a list of measured and predicted phases of these elements, in the same method. Most of those were relaxed by a learned potential and then loosely by DFT, which in a few left the potential's cell as it was.", "In our tests the cohesive energies of 22 transition metals missed by 0.4 eV per atom on average, and a compound carries its elements' errors in proportion.", "The states at the Fermi level are averaged over about 0.1 eV.", "A label such as Ba1 counts that element's sites, in the structure's order.", "The formation energy is relative to bcc Ba, fcc Pt and fcc Au.", "Our list of phases has no other structure of this formula, so none was compared."], "values": {"formation_energy_eV_per_atom": -0.796, "energy_above_hull_meV_per_atom": 57, "cohesive_energy_eV_per_atom": 4.26, "band_gap_eV": 0.0, "states_at_fermi_level_per_eV_per_atom": 0.23, "unenhanced_sommerfeld_coefficient_mJ_per_K2_per_mol_of_atoms": 0.53, "density_g_per_cm3": 10.01, "volume_Å3_per_atom": 28.9, "magnetic_order": "none", "formation_energy_with_spin_orbit_eV_per_atom": -0.766, "band_gap_with_spin_orbit_eV": 0.0, "states_at_fermi_level_with_spin_orbit_per_eV_per_atom": 0.23, "dimensions_of_bonding": 3, "is_polar": false, "nearest_neighbours_Å": {"Pt–Au": 2.72, "Ba–Au": 3.31, "Ba–Pt": 3.33}, "neighbours": {"Ba1": "5 Au (2 at 3.31, 1 at 3.38 and 2 at 3.39 Å) and 4 Pt at 3.33 Å", "Ba2": "4 Pt (2 at 3.37, 1 at 3.52 and 1 at 3.54 Å) and 7 Au at 3.39 to 3.68 Å", "Pt": "3 Au (2 at 2.72 and 1 at 2.78 Å) and 6 Ba at 3.33 to 3.54 Å", "Au1": "2 Pt at 2.78 Å (108° apart) and 7 Ba (1 at 3.38, 2 at 3.39 and 4 at 3.68 Å)", "Au2": "2 Pt at 2.72 Å, 1 Au at 2.73 Å and 6 Ba at 3.31 to 3.46 Å"}, "lowest_mixture_of_other_formulas": [{"formula": "BaAu2", "space_group": "P6/mmm", "share_of_atoms": 0.562, "formation_energy_eV_per_atom": -0.816, "structure_is_from": "the Materials Project"}, {"formula": "Ba2Pt3", "space_group": "Cmce", "share_of_atoms": 0.312, "formation_energy_eV_per_atom": -0.903, "structure_is_from": "OQMD"}, {"formula": "BaPt", "space_group": "P6_3/mmc", "share_of_atoms": 0.125, "formation_energy_eV_per_atom": -0.893, "structure_is_from": "the Materials Project"}], "energy_above_that_mixture_meV_per_atom": 57}, "structure": {"cell": {"a": 4.619, "b": 11.734, "c": 17.065}, "sites": [["Ba", "4c", 0, 0.0925, 0.25], ["Ba", "8f", 0, 0.3684, 0.0876], ["Pt", "8f", 0, 0.3353, 0.6186], ["Au", "4c", 0, 0.8044, 0.25], ["Au", "8f", 0, 0.0833, 0.056]], "relaxed_in": "r²SCAN", "before_relaxation": {"source": "a calculated one from the Alexandria database", "space_group": "Cmcm", "cell": {"a": 4.675, "b": 11.846, "c": 17.262}, "sites": [["Ba", "4c", 0, 0.092, 0.25], ["Ba", "8f", 0, 0.3681, 0.0872], ["Pt", "8f", 0, 0.3355, 0.6182], ["Au", "4c", 0, 0.8033, 0.25], ["Au", "8f", 0, 0.0829, 0.0565]]}}, "notes_on_the_results": {"notes": ["No lower state came from starting with parallel spins.", "Its electrons could fill whole bands, but these overlap the next by at least 1.47 eV."]}, "run_times": {"relaxation_and_ground_state": ["The learned potential PET-MAD, first guess at the structure, which DFT may not use (16 atoms): 20 s on 4 vCPUs (AMD EPYC).", "Our DFT code, r²SCAN single point, 2 runs (16 atoms): 26 s (96 k-points, light settings) and 37 s (24 k-points, spin-polarised) on 4 vCPUs (Intel Xeon).", "Our DFT code, r²SCAN single point, 3 runs (16 atoms): from 23 s to 35 s (both of those: 96 k-points, spin-polarised, light settings) on 16 vCPUs (Intel Xeon), summing to 83 s.", "Our DFT code, r²SCAN relaxation (16 atoms, 96 k-points, 5 steps): 25 s on 16 vCPUs (Intel Xeon).", "Our DFT code, r²SCAN single point with band energies (16 atoms, 120 k-points, bands at 112 k-points): 15 s on 16 vCPUs (AMD EPYC).", "Our DFT code, r²SCAN single point with density of states (16 atoms, 54 k-points, 432-point k-mesh for the density of states): 30 s on 16 vCPUs (Intel Xeon).", "Our DFT code, r²SCAN+SOC single point with density of states (16 atoms, 54 k-points, 432-point k-mesh for the density of states): 45 s on 16 vCPUs (AMD EPYC).", "Together these used 58 vCPU-minutes."]}}